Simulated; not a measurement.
{"fragment": "AlClI", "formula": "AlClI", "face": "θ-CuAl₂(101)", "about": "Part of a network of reactions for the thermal atomic layer deposition of CuAl2 on itself. The slab was cut from the crystal at rev-vdW-DF2's lattice (a = 6.044, c = 4.870 Å), and is 6.3 Å thick, with its lowest 42% of atoms held and Al and Cu outermost. In rev-vdW-DF2 its surface energy is 20% above that of the lowest face that was tried, (001), at chemical potentials midway between those of the film's equilibria with its two neighbouring solids. In rev-vdW-DF2's tests of this slab with Cl, CO and an adatom, a finer k-mesh than the energies' moved an energy of adsorption by up to 0.03 eV (2.5%), a wider cell (where the site was the same) by 0.01 eV (1.1%), and more held layers by 0.11 eV (10.4%), where the percentages are of those energies' mean size. By rev-vdW-DF2's static energies this ending would take up more Al even at the film's Al-poor limit, so a lone fragment here binds to a face that would probably be partly covered. The film is taken to be this form of the crystal, though it may grow in another, or be amorphous.", "method": "Plane-wave PAW DFT. rev-vdW-DF2 made the structures and vibrations, from starts that learned potentials proposed, and r²SCAN+rVV10, optB88-vdW and RPBE are single points on those structures. optB88-vdW is close kin to rev-vdW-DF2, so their agreement shows little, and RPBE has no dispersion, so it binds large fragments too weakly. A star marks what is adsorbed. Each fragment is alone in its cell on a clean face, where a film that grows is crowded and rough. Energies are electronic, with no zero-point energy unless they say so. The slab is Al48Cu24, with its lowest 30 atoms held, in a cell of 1.41 nm² by 22.5 Å, with a dipole correction. Its k-mesh is 2×2 shifted for structures and 3×3 shifted for energies, which are extrapolated from a Gaussian smearing of 0.2 eV. Each energy had a search for lower electronic states. rev-vdW-DF2's also tested for a magnet, and the other methods have spin only where it found one. Free molecules and solids were relaxed in rev-vdW-DF2 too, in cells and meshes of their own, and each method has one cutoff for them and the slab. Atoms count as bonded within 1.22 times the sum of their covalent radii plus 0.1 Å, and hollows of different stacking aren't told apart. Wavenumbers are with the slab held still, so by the reduced mass the stretch of a bond to one of its atoms is too low, by up to about half where that atom is much the lighter.", "search": "The learned potential PET-MAD relaxed 112 starts, which were made by docking it at random sites. It then tried 64 changes to the lowest. Another learned potential relaxed 144 more starts. DFT relaxed 5 of the proposed structures.", "known_errors": ["Against 9 binding energies of H, O and small molecules on Ru, Rh and Ir, derived from measurements, the mean absolute error was 0.33 eV (29% of the mean size) in rev-vdW-DF2, 0.49 (43%) in r²SCAN+rVV10, 0.33 (29%) in optB88-vdW and 0.29 (25%) in RPBE. In rev-vdW-DF2, all of them were too strong. RPBE's error is mostly that of NH₃ and two alkanes, which it binds too weakly or not at all. In rev-vdW-DF2, 7 differences between them of over 0.2 eV (0.61 on average) were 25% off, and 100% had the right sign. So rev-vdW-DF2 missed our pass mark (0.2 eV and 25%, with differences under 50% off and 85% right in sign). Trends between faces are barely tested. No measured case had a halogen, a precursor or a large ligand, or was on Mo or a compound.", "In all 26 whole reactions that were checked against tabulated enthalpies (of metal halides, carbonyls and RuO₄), all four methods put the way from the gaseous precursor to the film too far uphill, by a mean 1.6 to 1.9 eV a molecule (47% to 57% of the mean size). Their spread doesn't show this error, and how it's shared among the steps is unknown.", "A random 75 early fragments were searched again, about three times as hard and from another seed. In rev-vdW-DF2 that found a state over 0.1 eV lower (3% of a mean formation energy) in 6 of them, by at most 0.8 eV. The larger ones among them had had about 50 to 65 starts on PET-MAD, where later ones have 112."], "first_starts_that_became_something_else_on_PET-MAD": {"AlCl* + I*": 28, "AlI* + Cl*": 9}, "formation_energy_eV": {"reaction": "Al(solid) + HCl(g) + HI(g) → AlClI* + H2(g)", "rev-vdW-DF2": -3.04, "r²SCAN+rVV10": -3.25, "optB88-vdW": -3.25, "RPBE": -2.44, "range": "0.81 eV, 27% of their mean size (0.21 eV without RPBE)", "signs": "agree"}, "in_rev-vdW-DF2": {"bonded": "Al to 1 Al and 1 Cu; I to 1 Al", "bonds_to_the_slab_Å": {"Al1–Cu(s)": [2.35], "Al1–Al(s)": [2.75], "I3–Al(s)": [2.97]}, "own_bonds_Å": {"Al1–Cl2": 2.12, "Al1–I3": 2.64}, "bader_charge_e": 0.04, "bader_charges_e": {"Al1": 1.54, "Cl2": -0.81, "I3": -0.69}, "work_function_eV": {"clean": 4.6, "with_it": 4.89}, "d_band_centre_of_the_bonded_atoms_when_clean_eV": -3.3, "largest_move_of_a_slab_atom_Å": 0.17, "wavenumbers_cm-1": "24 26 38 58 83 128 145 288 504", "poses_and_their_eV_above_it_on_the_structures_mesh": [["Al to 1 Al and 1 Cu; I to 1 Al", 0.0], ["Al to 1 Al and 1 Cu", 0.09], ["Al to 1 Al and 1 Cu; Cl to 1 Al", 0.09], ["Al to 2 Al and 1 Cu; I to 1 Cu", 0.12], ["Al to 2 Al and 1 Cu; I to 1 Al and 1 Cu", 0.17]], "structure_Å": "Al1 0.00 0.00 1.85; Cl2 1.10 0.41 3.61; I3 -2.14 -1.36 2.59; Cu(s) 0.81 -0.21 -0.35; Al(s) -0.64 1.89 -0.05; Al(s) -3.51 -1.83 0.00"}, "run_times": ["a search for a fragment's poses with the learned potential PET-MAD (75 atoms): 352 s on 16 vCPUs (AMD EPYC).", "relaxations with a learned potential, and not DFT (75 atoms): 6 s on one shared H100.", "rev-vdW-DF2 relaxation of a slab, 6 runs (72 to 75 atoms): 53 to 179 s each on 16 vCPUs (AMD EPYC, Intel Xeon).", "rev-vdW-DF2 single point on a slab, with a search for lower electronic states, 4 runs (72 to 75 atoms): 18 to 690 s each on 16 vCPUs (AMD EPYC, Intel Xeon).", "r²SCAN+rVV10 single point on a slab, with a search for lower electronic states, 2 runs (72 to 75 atoms): 152 to 559 s each on 16 vCPUs (Intel Xeon).", "optB88-vdW single point on a slab, with a search for lower electronic states, 2 runs (72 to 75 atoms): 28 to 43 s each on 16 vCPUs (AMD EPYC).", "RPBE single point on a slab, with a search for lower electronic states, 2 runs (72 to 75 atoms): 21 to 25 s each on 16 vCPUs (AMD EPYC).", "rev-vdW-DF2 force constants of an adsorbate by finite differences in the DFT code (75 atoms): 490 s on 16 vCPUs (Intel Xeon)."]}